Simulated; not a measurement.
{"formula": "BaBeNpS4", "space_group": "P2_1/m", "property": "Mössbauer parameters", "of": {"nucleus": "237Np"}, "method": {"name": "r²SCAN", "program": "dft", "known_error": "In our tests its isomer shifts missed 6 measured ones by 6 mm/s on average, of a range of 92."}, "notes": ["The parameters are for atoms at rest. They are calculated with harder PAW data than usual. Velocities are for the γ ray of 59.54 keV. The coupling is eQVzz, for the ground level's tabulated quadrupole moment Q of +3886 mb (Stone, IAEA, INDC(NDS)-0833, 2021).", "The isomer shift is against NpAl₂, from the density at the nucleus by a straight line that is fitted to the measured shifts of 6 sites. So few sites, of which only one is in a metal, make the known error itself unsure. The one of Np(VI) was missed by 16 mm/s when it was left out of the fit. We haven't compared this nucleus's calculated couplings with measured ones.", "Spin–orbit coupling is left out, which can move the gradients at and beside Np. In our tests it moved some heavy elements' by next to nothing, and Bi's in Bi₂Se₃ by over half.", "The gradients are those of the magnetic state, whose order, uneven filling of the orbitals or slight distortion can give a site a gradient or an asymmetry that the structure's symmetry forbids.", "The remaining notes are on the crystal's structure and ground state.", "A partly filled 5f shell has several states in r²SCAN, and a calculation can end in one that is up to 0.1 eV per atom above the lowest, with another gap and another ranking of the magnetic orders.", "The ground state's moments on neptunium are the spins alone, without the orbital moments that spin–orbit coupling brings. The real moments on neptunium, and their order, may be quite different, or they may vanish.", "r²SCAN puts the filled 5f levels of neptunium too high and the empty ones too low, so the real gap may be much wider than r²SCAN's.", "r²SCAN can choose the wrong magnetic order, or give one to a crystal that really has none."], "caution": "The crystal's structure or ground state is in some doubt; see the notes after the results.", "structure": {"cell": {"a": 6.213, "b": 6.404, "c": 8.466, "beta": 108.72}, "sites": [["Ba", "2e", 0.2383, 0.25, 0.4354], ["Be", "2e", 0.7189, 0.25, 0.8231], ["Np", "2e", 0.2679, 0.25, 0.9441], ["S", "2e", 0.9029, 0.25, 0.653], ["S", "2e", 0.9262, 0.25, 0.0711], ["S", "4f", 0.493, 0.5024, 0.784]], "relaxed_in": "r²SCAN", "starting_structure": "a calculated one from the Alexandria database"}, "values": {"sites": {"Np": {"isomer_shift_mm_per_s": 1, "quadrupole_coupling_mm_per_s": null}}}, "ground_state": {"method": "r²SCAN", "program": "dft", "energy_above_hull_meV_per_atom": 74, "magnetic_order": "ferromagnetic", "kind_of_order_is_decided_in_this_method": false}, "notes_on_the_results": {"notes": ["At Np the calculation gives a quadrupole coupling eQVzz of +70.43 mm/s, from Vzz = +36.0 along b and η = 0.77, with Vzz in 10²¹ V/m².", "No quadrupole coupling is given as a value, since the f shell may be partly filled, and this calculation can't be relied on for which of its orbitals are filled.", "No hyperfine field is given, since at Np it usually comes mostly from the 5f electrons' orbital moment, which needs spin–orbit coupling.", "The remaining notes are on the crystal's structure and ground state.", "The magnetic order is undecided, since the states that were compared may fill their orbitals differently."]}, "run_times": {"this_property": ["r²SCAN single point with electric field gradients (14 atoms, 120 k-points, spin-polarised, 800 eV cutoff): 12 min on 16 vCPUs (Intel Xeon)."]}}